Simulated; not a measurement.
{"formula": "Au3Sn2Bi2", "space_group": "C2/m", "property": "plasma frequency and Fermi velocity", "method": {"name": "r²SCAN+rVV10", "program": "The DFT code and BoltzTraP2 26.3.1", "known_error": "In our tests on 28 metals, its plasma frequencies missed the measured ones by 13% in the median and were mostly too high, most of all in the magnets Fe and FeSn, at 1.7 and 2.6 times the measured."}, "notes": ["BoltzTraP2 interpolated the bands from 2269 irreducible k-points. The sums over the Fermi surface are at 300 K, without spin–orbit coupling. The plasma frequency is Drude's, unscreened. All electrons are taken to have one mean free path λ, which isn't calculated. Correlations that make electrons heavier are left out."], "structure": {"cell": {"a": 13.621, "b": 4.376, "c": 5.981, "beta": 91.69}, "sites": [["Au", "2a", 0, 0, 0], ["Au", "4i", 0.1721, 0, 0.7434], ["Sn", "4i", 0.4553, 0, 0.2755], ["Bi", "4i", 0.1951, 0, 0.2612]], "relaxed_in": "r²SCAN+rVV10", "starting_structure": "a calculated one from the Alexandria database"}, "values": {"plasma_frequency_eV": 5.75, "rms_fermi_velocity_1e5_m_per_s": 9.06, "resistivity_times_mean_free_path_1e-16_ohm_m2": 14.5, "lowest_plasma_frequency_eV": 4.48, "highest_plasma_frequency_eV": 6.7, "resistivity_times_mean_free_path_along_best_axis_1e-16_ohm_m2": 11.4, "resistivity_times_mean_free_path_along_worst_axis_1e-16_ohm_m2": 20.7}, "ground_state": {"method": "r²SCAN+rVV10", "program": "dft", "energy_above_hull_meV_per_atom": 27, "magnetic_order": "none"}, "notes_on_the_results": {"notes": ["The plasma frequency is 6.70 eV along c, 5.85 along b and 4.48 normal to the bc plane, with a root mean square of 5.75. On their own k-mesh, these sums have 0.39 states per eV and atom at the Fermi level.", "The resistivity times λ is 11.4 × 10⁻¹⁶ Ω m² along c, 14.1 along b and 20.7 normal to the bc plane, with a harmonic mean of 14.5."]}, "run_times": {"this_property": ["r²SCAN+rVV10 single point with band energies, 8 runs (7 atoms, 270 k-points): from 8 s (bands at 124 k-points) to 28 s (bands at 320 k-points) on 16 vCPUs, summing to 2.5 min.", "BoltzTraP2, band interpolation and Boltzmann transport, 4 runs (7 atoms, 6 bands): from 13 s (328 irreducible k-points) to 33 s (2,269 irreducible k-points) on 4 vCPUs (Intel Xeon), summing to 76 s.", "Together these used 45 vCPU-minutes."]}}